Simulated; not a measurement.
{"step": "Ni(iPr-dad)* → Ni* + iPr-dad*", "abbreviations": {"iPr-dad": "1,4-diisopropyl-1,4-diazabutadiene, C8H16N2"}, "face": "NiSi(010)", "about": "Part of a network of reactions for the thermal atomic layer deposition of NiSi on itself. The slab was cut from the crystal at rev-vdW-DF2's lattice (a = 5.156, b = 3.364, c = 5.600 Å), and is 6.7 Å thick, with its lowest 40% of atoms held and Ni and Si outermost. In rev-vdW-DF2 its surface energy is 16% above that of the lowest face that was tried, (111), at chemical potentials midway between those of the film's equilibria with its two neighbouring solids. In rev-vdW-DF2's tests of this slab with Cl, CO and an adatom, a finer k-mesh than the energies' moved an energy of adsorption by up to 0.01 eV (0.9%), a wider cell (where the site was the same) by 0.05 eV (3.9%), and more held layers by 0.03 eV (2.3%), where the percentages are of those energies' mean size. Large adsorbates in the wide cell also shift the top atoms sideways, by up to 0.5 Å, which those tests don't cover. ", "method": "Plane-wave PAW DFT in our DFT code. rev-vdW-DF2 made the structures and vibrations, from starts that learned potentials proposed, and r²SCAN+rVV10, optB88-vdW and RPBE are single points on those structures. optB88-vdW is close kin to rev-vdW-DF2, so their agreement shows little, and RPBE has no dispersion, so it binds large fragments too weakly. A star marks what is adsorbed. Each fragment is alone in its cell on a clean face, where a film that grows is crowded and rough. Energies are electronic, with no zero-point energy unless they say so. The slab is Ni60Si60, with its lowest 48 atoms held, in a cell of 1.73 nm² by 25 Å, with a dipole correction. Its k-mesh is 2×2 shifted for structures and 3×3 shifted for energies, which are extrapolated from a Gaussian smearing of 0.2 eV. Each energy had a search for lower electronic states. rev-vdW-DF2's also tested for a magnet, and the other methods have spin only where it found one. Wavenumbers are with the slab held still, so by the reduced mass the stretch of a bond to one of its atoms is too low, by up to about half where that atom is much the lighter. Reactants and products are each at their lowest found, and apart, from runs that aren't among those timed here. Atoms count as bonded within 1.22 times the sum of their covalent radii plus 0.1 Å, and hollows of different stacking aren't told apart.", "search": "The learned potential PET-MAD began 32 scans, and refined the lowest, which it also tried at 24 other places. Another learned potential climbed from 32 copies of the lowest tops. DFT tried 1 of the lowest paths, and a lower one may exist. Moves between sites and conformers are taken to be faster than the step. One calculator jumped between all these structures, which is the likely cause of any warning on its trajectory's energy.", "known_errors": ["Against 15 barriers of small molecules on Ru, Rh, Ir and NiAl, derived from measurements (three are those of functionals that match molecular beams, one of them RPBE), the mean absolute error was 0.41 eV (46% of the mean size) in rev-vdW-DF2, 0.50 (55%) in r²SCAN+rVV10, 0.35 (39%) in optB88-vdW and 0.16 (18%) in RPBE. On average rev-vdW-DF2 put the 7 from the gas 0.56 eV (77%) too low, the 5 splittings on the surface 0.29 eV (31%) too low and the 3 recombinations 0.28 eV (22%) too high. In rev-vdW-DF2, 29 differences between them of over 0.2 eV (0.87 on average) were 58% off, and 86% had the right sign. So rev-vdW-DF2 missed our pass mark (0.2 eV and 25%, with differences under 50% off and 85% right in sign). RPBE met it. Trends between faces are barely tested. No measured case had a halogen, a precursor or a large ligand, or was on Mo or a silicide.", "In all 26 whole reactions that were checked against tabulated enthalpies (of metal halides, carbonyls and RuO₄), all four methods put the way from the gaseous precursor to the film too far uphill, by a mean 1.6 to 1.9 eV a molecule (47% to 57% of the mean size). Their spread doesn't show this error, and how it's shared among the steps is unknown.", "A random 162 steps were searched again on PET-MAD alone, about three times as hard and from another seed. In rev-vdW-DF2 its top was over 0.1 eV lower (about 14% of a typical barrier) in 24, and that much higher in 11. Only 10 of the lower ones were converged saddles that lead to the products, and those were at most 0.5 eV lower.", "As a test of the program alone, VASP made r²SCAN+rVV10 single points on the same structures for 1099 steps of smaller fragments without spin. Its barriers differed from our DFT code's by a mean 0.004 eV (0.6% of their mean size), and by at most 0.03."], "outcome": "The top is a saddle that was converged on DFT's forces, with a negative curvature along its mode. DFT relaxations from its two sides gave the structures before and after it. Those could stop at 0.05 eV/Å, so either may be a shelf and no true minimum.", "top_above_the_reactants_eV": {"rev-vdW-DF2": 0.43, "r²SCAN+rVV10": 0.56, "optB88-vdW": 0.37}, "reaction_energy_eV": {"rev-vdW-DF2": -0.2, "r²SCAN+rVV10": -0.27, "optB88-vdW": -0.25, "signs": "differ, but only by RPBE's"}, "rates": {"about": "By transition-state theory, at kT/h over the highest in free energy of the top and the two sides, with no tunnelling, diffusion or count of equivalent paths. Where two fragments meet, a constant is per site, and is to be multiplied by both coverages. The adsorbate's atoms vibrate harmonically on a rigid slab, with imaginary modes and those under 50 cm⁻¹ raised to that, which understates the entropy of what is loosely bound.", "°C": [200, 300, 400], "forward": {"rev-vdW-DF2_zero_point_change_to_the_top_eV": -0.02, "rev-vdW-DF2_prefactor_over_the_top_at_300_°C_per_s": "3.3e+12", "log10_rate_constant_per_s": {"rev-vdW-DF2": [8.2, 9.0, 9.5], "r²SCAN+rVV10": [6.8, 7.8, 8.5], "optB88-vdW": [8.8, 9.4, 9.9], "RPBE": [7.0, 8.0, 8.7], "range": [2.0, 1.6, 1.4], "range_without_RPBE": [2.0, 1.6, 1.4]}}, "backward": {"rev-vdW-DF2_zero_point_change_to_the_top_eV": -0.04, "rev-vdW-DF2_prefactor_over_the_top_at_300_°C_per_s": "1.3e+13", "log10_rate_constant_per_s": {"rev-vdW-DF2": [6.7, 7.8, 8.7], "r²SCAN+rVV10": [4.5, 6.1, 7.1], "optB88-vdW": [6.7, 7.9, 8.7], "RPBE": [10.1, 10.7, 11.1], "range": [5.6, 4.6, 4.0], "range_without_RPBE": [2.2, 1.8, 1.6]}}}, "in_rev-vdW-DF2": {"apart": {"Ni(iPr-dad)*": "Ni to 3 Ni and 4 Si; N to 1 Si (×2)", "Ni*": "Ni to 4 Ni and 3 Si", "iPr-dad*": "N to 1 Ni and 1 Si; C to 1 Si; N to 1 Si"}, "along_the_path": {"before": {"eV_against_the_top_on_the_structures_mesh": -0.39, "parting_Ni1–N12_Å": 2.1, "bonded": "Ni to 3 Ni and 4 Si; N to 1 Si (×2)"}, "top": {"eV_against_the_top_on_the_structures_mesh": 0.0, "parting_Ni1–N12_Å": 3.15, "bonded": "Ni to 4 Ni and 3 Si; N to 1 Si (×2)"}, "after": {"eV_against_the_top_on_the_structures_mesh": -0.19, "parting_Ni1–N12_Å": 3.45, "bonded": "Ni to 4 Ni and 3 Si; N to 1 Ni and 1 Si; C to 1 Ni; N to 1 Si"}}, "at_the_top": {"bonds_to_the_slab_Å": {"Ni1–Si(s)": [2.18, 2.26, 2.31], "Ni1–Ni(s)": [2.42, 2.52, 2.54, 2.77], "N12–Si(s)": [1.8], "N17–Si(s)": [1.78]}, "own_bonds_Å": {"C2–C6": 1.53, "C6–C8": 1.53, "C6–N12": 1.49, "N12–C13": 1.4, "C13–C15": 1.37, "C15–N17": 1.38, "N17–C18": 1.5, "C18–C20": 1.53, "C18–C24": 1.53}, "bader_charge_e": -1.66, "bader_charges_e": {"Ni1": -0.36, "C2": 0.01, "C6": 0.33, "C8": 0.02, "N12": -1.38, "C13": 0.31, "C15": 0.39, "N17": -1.43, "C18": 0.32, "C20": 0.01, "C24": 0.03}, "work_function_eV": {"clean": 5.02, "with_it": 4.19}, "d_band_centre_of_the_bonded_atoms_when_clean_eV": -2.02, "largest_move_of_a_slab_atom_Å": 0.45, "wavenumbers_cm-1": "56i 41 57 61 64 82 106 151 170 195 196 199 219 226 236 253 255 285 316 340 347 408 411 449 463 559 634 702 725 823 842 881 898 898 919 921 935 968 988 1065 1104 1109 1125 1144 1156 1181 1279 1289 1290 1341 1344 1350 1361 1362 1368 1395 1420 1424 1429 1434 1440 1444 1450 1452 1531 2819 2830 2925 2927 2930 2936 2992 2996 2997 3001 3004 3008 3010 3013 3014 3027", "structure_Å": "Ni1 0.00 0.00 0.43; C2 -2.79 3.34 3.41; H3 -3.59 2.92 4.03; H4 -2.18 3.99 4.06; H5 -3.26 3.96 2.63; C6 -1.97 2.21 2.80; H7 -2.68 1.55 2.25; C8 -1.24 1.37 3.85; H9 -0.73 0.52 3.37; H10 -1.95 0.98 4.59; H11 -0.49 1.98 4.38; N12 -1.01 2.68 1.75; C13 -0.16 3.73 2.11; H14 -0.64 4.56 2.64; C15 1.21 3.74 2.15; H16 1.64 4.61 2.66; N17 2.11 2.78 1.75; C18 3.25 2.54 2.69; H19 3.98 1.94 2.11; C20 3.98 3.82 3.12; H21 4.23 4.44 2.25; H22 4.92 3.54 3.62; H23 3.39 4.42 3.83; C24 2.78 1.71 3.88; H25 2.31 0.78 3.53; H26 3.63 1.46 4.53; H27 2.04 2.27 4.47; Si(s) 0.70 -0.76 -1.58; Ni(s) -1.65 0.05 -1.50; Ni(s) 0.56 1.60 -1.43; Si(s) -1.22 1.94 0.13; Si(s) -1.22 -1.78 0.12; Ni(s) 1.08 -2.50 -0.09; Ni(s) 2.37 -0.28 0.02; Si(s) 2.26 2.00 0.16"}}, "notes": ["Whatever has over nine atoms other than H is in a wider cell than the rest. Each energy is taken against its own cell's clean slab."], "doubts": ["Some of these results are doubtful; see the notes after them."], "notes_on_the_results": {"doubts": ["Ni(iPr-dad)* moves distant atoms of the slab by up to 0.43 Å, so its energy may include a change of the face itself."]}, "run_times": ["a search for a fragment's poses with the learned potential PET-MAD (147 atoms): 1,332 s on 16 vCPUs (AMD EPYC).", "a search for a step's saddles with the learned potential PET-MAD (147 atoms): 2,134 s on 16 vCPUs (Intel Xeon).", "rev-vdW-DF2 search for a saddle and its ends in our DFT code, with the learned potential PET-MAD choosing the steps (147 atoms): 4,291 s on 16 vCPUs (Intel Xeon).", "rev-vdW-DF2 relaxation of a slab in our DFT code (120 atoms): 128 s on 16 vCPUs (Intel Xeon).", "rev-vdW-DF2 single point on a slab in our DFT code, with a search for lower electronic states, 2 runs (120 atoms): 95 to 746 s each on 16 vCPUs (Intel Xeon).", "r²SCAN+rVV10 single point on a slab in our DFT code, with a search for lower electronic states, 2 runs (120 to 147 atoms): 402 to 472 s each on 16 vCPUs (AMD EPYC, Intel Xeon).", "optB88-vdW single point on a slab in our DFT code, with a search for lower electronic states, 2 runs (120 to 147 atoms): 124 to 246 s each on 16 vCPUs (AMD EPYC, Intel Xeon).", "RPBE single point on a slab in our DFT code, with a search for lower electronic states, 2 runs (120 to 147 atoms): 71 to 119 s each on 16 vCPUs (AMD EPYC, Intel Xeon).", "searches for saddles and their ends with a learned potential, and not DFT (147 atoms): 44 s on one shared H100.", "a run of our DFT code that needed more memory (147 atoms): 352 s on 16 vCPUs (AMD EPYC).", "rev-vdW-DF2 single point on a slab in our DFT code, with a search for lower electronic states (147 atoms): 254 s on 32 vCPUs (AMD EPYC).", "rev-vdW-DF2 force constants of an adsorbate by finite differences in our DFT code, 5 runs (147 atoms): 1,240 to 2,971 s each on 16 vCPUs (AMD EPYC, Intel Xeon)."]}